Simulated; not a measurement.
{"formula": "C8H24Cl2N2O", "space_group": "C2/c", "property": "relaxed structure and formation energy", "method": {"name": "r²SCAN+rVV10", "program": "dft", "known_error": "On molecular and organic crystals with hydrogen in our tests, none with a Hubbard U, it put 14 formation energies 0.1 eV per atom below their measured enthalpies, and made volumes 5% too small, on average. Its competing phases and elements may have used any of our builds. Put on one zero, their energies agreed within 0.13 meV per atom in nine of ten, but about one magnetic run in fifty ended in another state."}, "notes": ["The hull is built from a list of measured and predicted phases of these elements, in the same method. Most of those were relaxed by a learned potential and then loosely by DFT, which in a few left the potential's cell as it was.", "The formation energy leaves out zero-point energy, which matters with so much hydrogen, and in our tests those of compounds rich in N–H bonds lay 0.06 to 0.19 eV per atom below their measured enthalpies.", "The cohesive energy is relative to free atoms, and not to free molecules.", "An organic compound can lie far above the hull and still keep, since its bonds change only over high barriers.", "The groups are judged by their atoms' distances, and leave out bonds to metals.", "A label such as C1 counts that element's sites, in the structure's order.", "The formation energy is relative to graphite, H₂ molecules, O₂ molecules, N₂ molecules and Cl₂ molecules.", "Our list of phases has no other structure of this formula, so none was compared.", "In a crystal of molecules, the gap in r²SCAN+rVV10 was typically 35 to 45% narrower than by G₀W₀ in our tests."], "structure": {"cell": {"a": 23.575, "b": 4.94, "c": 10.844, "beta": 101.74}, "sites": [["C", "8f", 0.1297, 0.1746, 0.193], ["C", "8f", 0.1529, 0.0815, 0.7624], ["C", "8f", 0.2046, 0.0247, 0.8685], ["C", "8f", 0.2273, 0.2794, 0.941], ["H", "8f", 0.0218, 0.3252, 0.8131], ["H", "8f", 0.0425, 0.0723, 0.1785], ["H", "8f", 0.0544, 0.306, 0.0719], ["H", "8f", 0.0687, -0.0225, 0.055], ["H", "8f", 0.1186, 0.1726, 0.8035], ["H", "8f", 0.1277, 0.3374, 0.2596], ["H", "8f", 0.156, 0.2402, 0.1264], ["H", "8f", 0.1639, 0.2298, 0.6959], ["H", "8f", 0.1911, 0.1214, 0.4331], ["H", "8f", 0.1907, 0.3894, 0.966], ["H", "8f", 0.2396, 0.0727, 0.3318], ["H", "8f", 0.2455, 0.4171, 0.8797], ["O", "4e", 0, 0.7979, 0.25], ["N", "8f", 0.0697, 0.1326, 0.1204], ["Cl", "8f", 0.0673, 0.3637, 0.4381]], "relaxed_in": "r²SCAN+rVV10", "before_relaxation": {"source": "a measured one from the Crystallography Open Database", "space_group": "C2/c", "cell": {"a": 24.719, "b": 5.083, "c": 10.859, "beta": 103.59}, "sites": [["C", "8f", 0.1266, 0.1672, 0.2003], ["C", "8f", 0.1494, 0.0803, 0.7706], ["C", "8f", 0.2019, 0.0293, 0.8725], ["C", "8f", 0.2258, 0.2764, 0.9441], ["H", "8f", 0.0186, 0.316, 0.808], ["H", "8f", 0.047, 0.096, 0.1794], ["H", "8f", 0.057, 0.2795, 0.0846], ["H", "8f", 0.0672, 0.0002, 0.0724], ["H", "8f", 0.1214, 0.1555, 0.8094], ["H", "8f", 0.128, 0.3093, 0.2606], ["H", "8f", 0.1498, 0.216, 0.1433], ["H", "8f", 0.1574, 0.2076, 0.7108], ["H", "8f", 0.1938, 0.0977, 0.4322], ["H", "8f", 0.1966, 0.3647, 0.974], ["H", "8f", 0.2298, 0.0474, 0.3335], ["H", "8f", 0.2382, 0.3946, 0.886], ["O", "4e", 0, 0.788, 0.25], ["N", "8f", 0.0687, 0.1322, 0.1269], ["Cl", "8f", 0.066, 0.3624, 0.4466]]}}, "values": {"formation_energy_eV_per_atom": -0.384, "energy_above_hull_meV_per_atom": 53, "cohesive_energy_eV_per_atom": 3.97, "band_gap_eV": 5.95, "gap_is_direct": false, "least_direct_gap_eV": 5.97, "density_g_per_cm3": 1.26, "volume_Å3_per_atom": 8.35, "magnetic_order": "none", "covalent_groups_of_non_metals_per_formula_unit": {"C8H22N2": 1, "H2O": 1}, "dimensions_of_bonding": 0, "is_polar": false, "nearest_neighbours_Å": {"H–O": 0.98, "H–N": 1.03, "C–H": 1.09, "H–Cl": 2.11}, "neighbours": {"C1": "2 H at 1.09 Å (109° apart), 1 N at 1.49 Å and 1 C at 1.52 Å (N–C–C 111°)", "C2, C3 and C4": "2 H at 1.10 Å (105 to 107° apart) and 2 C at 1.52 Å (C–C–C 112 to 113°)", "H1": "1 O at 0.98 Å, facing 1 Cl at 2.18 Å (O–H···Cl 173°)", "H2": "1 N at 1.03 Å, facing 1 O at 1.94 Å (N–H···O 152°)", "H3 and H4": "1 N at 1.03 to 1.04 Å, facing 1 Cl at 2.11 to 2.24 Å (N–H···Cl 149 to 174°)", "H5, H6, H7, H8, H9, H10, H11 and H12": "1 C at 1.09 to 1.10 Å", "O": "2 H at 0.98 Å (103° apart)", "N": "3 H (2 at 1.03 and 1 at 1.04 Å) and 1 C at 1.49 Å", "Cl": "1 H at 2.11 Å"}, "lowest_mixture_of_other_formulas": [{"formula": "CH4", "space_group": "I-43m", "share_of_atoms": 0.473, "formation_energy_eV_per_atom": -0.258, "structure_is_from": "the Materials Project"}, {"formula": "NH4Cl", "space_group": "P-43m", "share_of_atoms": 0.324, "formation_energy_eV_per_atom": -0.706, "structure_is_from": "the Materials Project"}, {"formula": "C", "share_of_atoms": 0.122}, {"formula": "H2O", "space_group": "R-3", "share_of_atoms": 0.081, "formation_energy_eV_per_atom": -1.067, "structure_is_from": "the Materials Project"}], "energy_above_that_mixture_meV_per_atom": 53}, "measured": ["Measured at an unlisted temperature: a = 24.719 Å, b = 5.083 Å, c = 10.859 Å and β = 103.59° (Acta Crystallographica E, 2007; COD 2215896). The relaxed volume is 6.8% smaller. In the measured cell, the relaxed fractional coordinates put every atom but H within 0.14 Å of its measured place, and every H within 0.30 Å. A measured place of H is often rough, above all where it was found with X-rays, which hardly see H and put it too near the atom that it is bonded to."], "notes_on_the_results": {"notes": ["DFT reaches this structure both by itself and after a learned potential has taken the relaxation's first steps. No distortion of lower symmetry was looked for, except any that an order of spins or orbitals brings, so the crystal may be unstable against one.", "Its volume ends 7% smaller than in the measured structure from which it began. The calculation leaves out thermal and zero-point expansion.", "The strongest bonds, judged by their lengths, form separate C₈H₂₂N₂ and H₂O groups and single Cl atoms, and the shortest contact between those is H–O at 1.94 Å. Between atoms other than H it is O–N at 2.89 Å.", "No moments survive from a start with parallel spins.", "The band gap is indirect, from the zone-boundary point k = (0.5, 0.5, 0) to the zone-boundary point k = (1, 0, 0). The least direct gap lies at the zone-boundary point k = (1, 0, 0). Here k is in the reciprocal axes of the conventional cell."]}, "run_times": {"relaxation_and_ground_state": ["The learned potential PET-MAD, first guess at the structure, which DFT may not use (74 atoms): 37 s on 4 vCPUs (AMD EPYC).", "r²SCAN+rVV10 single point, 2 runs (74 atoms, 15 k-points, spin-polarised): 13 to 14 s each on 16 vCPUs (Intel Xeon).", "r²SCAN+rVV10 relaxation, 4 runs (74 atoms): from 16 s (25 k-points, 2 steps) to 28 s (10 k-points, 8 steps) on 16 vCPUs (Intel Xeon), summing to 84 s.", "r²SCAN+rVV10 single point with band energies, 2 runs (74 atoms, 25 k-points): 22 s (bands at 37 k-points) and 45 s (bands at 50 k-points) on 16 vCPUs (Intel Xeon).", "Together these used 50 vCPU-minutes."]}}